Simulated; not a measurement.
{"subject": "Diffusion of one Ag adatom at an A step (with a square microfacet) of Zn(0001)", "series": ["Adatoms at an A step (with a square microfacet) of Zn(0001), in which the adatom changes", "Ag adatoms at an A step (with a square microfacet) of metals' close-packed faces, in which the substrate's metal changes"], "substrate": "The cell has Zn₁₀₈ and one adatom, in 7.78 × 18.63 Å at 90°, and is 25.7 Å high. It was cut from the hcp crystal (a = 2.594 Å in r²SCAN+rVV10, and r²SCAN+rVV10's c/a of 1.881), with close-packed rows along x, and its lowest 54 atoms are held. The slab is the vicinal (1 0 -1 8) face, whose straight steps have no kinks and lie only four or five rows apart. The clean slab was relaxed in each semilocal method, also from one random shake, which found nothing lower by over 0.02 eV. No other reconstruction was tried, whatever the real face does.", "method": {"r²SCAN+rVV10": "Plane-wave PAW in the DFT code, with a cutoff of 450 eV (the middle of a smooth one), 4 × 2 k-points shifted off Γ, Gaussian smearing of 0.15 eV extrapolated to zero, and a dipole correction. Sites and saddles were run without spin, unless a test of each found a lower magnetic state. Each site and saddle is converged to 0.03 eV/Å on DFT's own forces, and each saddle's DFT curvature along its path is negative or nearly zero, unless a doubt says otherwise. Forces had an SCF tolerance of 1e-6 eV an atom, which is looser than the default. Each energy had the default, and the program's search for lower electronic states.", "PBEsol": "Converged in the same way at its own lattice constant (+0.1%), with a cutoff of 420 eV. Its points began at r²SCAN+rVV10's, and it had no search of its own for other sites or paths.", "RPBE": "Converged in the same way at its own lattice constant (+3.2%), with a cutoff of 420 eV. Its points began at r²SCAN+rVV10's, and it had no search of its own for other sites or paths.", "search": "The learned potential PET-MAD-S v1.6.0, corrected to this case's 51 r²SCAN+rVV10 points, proposed the structures. From 18 unlike places it found 4 sites and traced 3 paths between sites, and 2 exchanges with one surface atom, of which DFT followed the lowest if it came within about 0.6 eV of the hops. Every energy here is DFT's, but which sites a saddle joins, and the stability of each point in other directions, rest on that corrected potential.", "left_out": "The energies have no zero-point or thermal part, and no spin–orbit coupling. The cell is neutral, and the surface has no defects but those named."}, "known_errors": ["Against 5 measured barriers along steps, r²SCAN+rVV10's median error is 35% (0.27 eV), and against 10 measured Ehrlich–Schwoebel barriers it is 0.15 eV (120% of their mean size), with 0.68 eV the worst. PBEsol's are 39% and 136%, and RPBE's 30% and 98%. Always guessing the median measured value would err by 18% and 0.05 eV (44%), so both miss our marks. It was noticed afterwards that one measured descent probably counts from a trap at the step's brink. Counted so, r²SCAN+rVV10's median error falls to 0.10 eV (85%), which still misses. Real steps have kinks, at which descent can be easier. On flat faces, mostly of metals, r²SCAN+rVV10's barriers have a median error of 26% against 87 measurements, which misses our mark of 20%.", "Against 26 measured adsorption energies of metal atoms, nearly all on metals, r²SCAN+rVV10's median error is 26% (0.53 eV; always guessing the measured median gives 15%), and it binds too strongly in 21. That misses our mark of 10%.", "A harder search from other starts, begun on another potential, was made for 7 random cases of this sort (1 slower one had not ended, and may do worse). It changed none of 27 barriers by over 0.03 eV, and 1 more had a value in only one of the searches. Rearranged structures are only met by chance, and it met one over 0.1 eV below the usual search's lowest in none of those cases.", "In 4 random cases at steps, one more layer with a finer k-mesh and more vacuum changed barriers by a mean of 0.02 eV (4% of their mean size) and at most 0.05 eV, and adsorption energies by a mean of 0.01 eV (1% or less of their mean size) and at most 0.01 eV. It changed one case's Ehrlich–Schwoebel barriers by more, from +0.09 to -0.06 eV by a hop, and from -0.07 to -0.16 by exchange. Wider terraces weren't tried. "], "meanings": "An adsorption energy is from the clean slab and the free atom, and is negative where the atom binds. The terrace's hop runs along the step, between the first and second rows behind the edge's own. A barrier for descending counts from the lowest site at the brink, or from the terrace's if the brink has none. An Ehrlich–Schwoebel barrier is the descent's saddle less that of the terrace's hop. In an exchange the adatom takes the place of an atom of the edge, and pushes it out to the step's foot. Exchange on the terrace and along the foot isn't covered, though on some (100) faces it is the terrace's easier move.", "energies_eV": {"barrier for hopping on the terrace": {"r²SCAN+rVV10": 0.001, "PBEsol": 0.003, "RPBE": 0.03}, "barrier for hopping along the step's foot": {"r²SCAN+rVV10": 0.265, "PBEsol": 0.256, "RPBE": 0.212}, "barrier for descending by a hop": {"r²SCAN+rVV10": 0.036, "PBEsol": 0.05, "RPBE": 0.001}, "Ehrlich–Schwoebel barrier, by a hop": {"PBEsol": -0.094, "RPBE": -0.11}, "barrier for descending by exchange": {"r²SCAN+rVV10": 0.025, "PBEsol": 0.012, "RPBE": 0.02}, "Ehrlich–Schwoebel barrier, by exchange": {"PBEsol": -0.132, "RPBE": -0.092}, "energy at the step's foot, from the terrace": {"r²SCAN+rVV10": -1.021, "PBEsol": -0.988, "RPBE": -0.729}, "adsorption energy at the step's foot": {"r²SCAN+rVV10": -2.863, "PBEsol": -2.833, "RPBE": -1.911}}, "agreement_between_methods": ["The barrier for hopping along the step's foot spans 0.053 eV among these 3 methods, or 22% of their mean size.", "The adsorption energy at the step's foot spans 0.952 eV among these 3 methods, or 38% of their mean size.", "Of descent by a hop and descent by exchange, descent by exchange is lower in PBEsol, while the two lie within 0.02 eV in r²SCAN+rVV10 and RPBE.", "They agree on the sign of each energy that more than one of them gives."], "rates_per_second": {"about": "At 25, 100, 250 and 400 °C, for crossing one copy of that saddle from the site that its barrier counts from, by transition-state theory with no tunnelling or recrossing. Every method takes r²SCAN+rVV10's prefactors, which treat the adatom alone, on a held slab, as a quantum harmonic oscillator. The prefactors haven't been checked against measurements, and an error of 0.1 eV in a barrier changes a rate 49-fold at 25 °C and 5.6-fold at 400 °C.", "hopping on the terrace": {"prefactor": "1.3e12, 1.3e12, 1.3e12, 1.3e12 (from vibrations of 1.5, 1.7 and 3.7 THz at the site, and 2.0 and 3.7 THz across the saddle)", "note": "The barrier is under 3 kT from 25 °C in r²SCAN+rVV10, PBEsol and RPBE. The motion is then no longer by separate hops, and the rate is only a scale.", "r²SCAN+rVV10": "1.3e12, 1.3e12, 1.3e12, 1.3e12", "PBEsol": "1.2e12, 1.2e12, 1.2e12, 1.3e12", "RPBE": "4.1e11, 5.2e11, 6.8e11, 7.9e11", "fastest_over_slowest": "3.1, 2.5, 1.9, 1.6"}, "hopping along the step's foot": {"prefactor": "2.2e12, 2.2e12, 2.2e12, 2.2e12 (from vibrations of 2.2, 3.0 and 3.4 THz at the site, and 3.1 and 3.4 THz across the saddle)", "r²SCAN+rVV10": "7.2e7, 5.7e8, 6.1e9, 2.2e10", "PBEsol": "1.0e8, 7.6e8, 7.4e9, 2.6e10", "RPBE": "5.7e8, 3.0e9, 2.0e10, 5.6e10", "fastest_over_slowest": "7.9, 5.2, 3.2, 2.5"}, "descending by a hop": {"prefactor": "1.4e12, 1.4e12, 1.4e12, 1.4e12 (from vibrations of 1.6, 2.1 and 3.9 THz at the site, and 2.4 and 3.8 THz across the saddle)", "note": "The barrier is under 3 kT from 25 °C in r²SCAN+rVV10, PBEsol and RPBE. The motion is then no longer by separate hops, and the rate is only a scale.", "r²SCAN+rVV10": "3.5e11, 4.7e11, 6.4e11, 7.7e11", "PBEsol": "2.0e11, 3.0e11, 4.7e11, 6.0e11", "RPBE": "1.4e12, 1.4e12, 1.4e12, 1.4e12", "fastest_over_slowest": "6.7, 4.6, 3, 2.3"}, "descending by exchange": {"prefactor": "1.3e12, 1.3e12, 1.3e12, 1.3e12 (assumed to be that for hopping on the terrace, so these rates may be tenfold off or more)", "note": "The barrier is under 3 kT from 25 °C in r²SCAN+rVV10, PBEsol and RPBE. The motion is then no longer by separate hops, and the rate is only a scale.", "r²SCAN+rVV10": "5.0e11, 6.1e11, 7.6e11, 8.6e11", "PBEsol": "8.3e11, 9.2e11, 1.0e12, 1.1e12", "RPBE": "6.1e11, 7.1e11, 8.5e11, 9.4e11", "fastest_over_slowest": "1.7, 1.5, 1.3, 1.3"}}, "sites_and_saddles_in_r²SCAN+rVV10": {"terrace site": {"nearest_neighbours_A": "1 Zn at 2.55, 1 Zn at 2.59, 1 Zn at 2.60", "distance_beyond_the_edge's_row_A": -2.96, "height_over_the_edge's_row_A": 2.31, "most_displaced_atom_of_the_slab": "Zn, by 0.17 Å", "adatom's_Bader_charge_e": -0.07, "adatom's_Hirshfeld_moment_muB": 0.0, "change_in_the_work_function_eV": -0.21, "atoms_around_the_adatom_A": "Ag 0.00 0.00 0.00; Zn -0.02 -0.85 -2.41; Zn 1.34 1.37 -1.74; Zn -1.36 1.37 -1.73; Zn 2.58 -0.83 -2.21; Zn -2.61 -0.83 -2.21; Zn -0.02 3.52 -1.40"}, "saddle on the terrace": {"energy_over_the_terrace_site_eV": 0.001, "nearest_neighbours_A": "1 Zn at 2.53, 1 Zn at 2.56, 1 Zn at 2.69", "distance_beyond_the_edge's_row_A": -3.1, "height_over_the_edge's_row_A": 2.3, "most_displaced_atom_of_the_slab": "Zn, by 0.21 Å", "adatom's_Bader_charge_e": -0.07, "adatom's_Hirshfeld_moment_muB": 0.0, "change_in_the_work_function_eV": -0.21, "adatom's_rough_share_of_the_motion_along_the_path": 0.78, "atoms_around_the_adatom_A": "Ag 0.00 0.00 0.00; Zn -0.37 -0.72 -2.40; Zn 1.03 1.54 -1.76; Zn -1.65 1.44 -1.57; Zn 2.24 -0.71 -2.10; Zn -2.95 -0.70 -2.18; Zn -0.34 3.65 -1.37; Zn 0.96 -2.80 -2.85; Zn 3.57 1.45 -1.67"}, "site at the brink": {"energy_over_the_terrace_site_eV": -0.148, "nearest_neighbours_A": "2 Zn at 2.52, 1 Zn at 2.61", "distance_beyond_the_edge's_row_A": -0.28, "height_over_the_edge's_row_A": 1.97, "most_displaced_atom_of_the_slab": "Zn, by 0.21 Å", "adatom's_Bader_charge_e": -0.1, "adatom's_Hirshfeld_moment_muB": 0.0, "change_in_the_work_function_eV": -0.3, "atoms_around_the_adatom_A": "Ag 0.00 0.00 0.00; Zn 1.42 0.95 -1.86; Zn -1.41 0.95 -1.86; Zn 0.00 -1.37 -2.22; Zn -2.59 -1.36 -2.13; Zn 2.59 -1.36 -2.13; Zn 0.00 0.86 -4.10"}, "saddle of the descent by a hop": {"energy_over_the_terrace_site_eV": -0.111, "nearest_neighbours_A": "2 Zn at 2.49", "distance_beyond_the_edge's_row_A": 0.46, "height_over_the_edge's_row_A": 1.95, "most_displaced_atom_of_the_slab": "Zn, by 0.16 Å", "adatom's_Bader_charge_e": -0.09, "adatom's_Hirshfeld_moment_muB": 0.0, "change_in_the_work_function_eV": -0.29, "adatom's_rough_share_of_the_motion_along_the_path": 0.96, "atoms_around_the_adatom_A": "Ag 0.00 0.00 0.00; Zn 1.41 0.17 -2.05; Zn -1.41 0.17 -2.05; Zn 0.00 -2.06 -2.31; Zn 2.59 -2.09 -2.30; Zn -2.59 -2.09 -2.30"}, "saddle of the descent by exchange": {"energy_over_the_terrace_site_eV": -0.122, "nearest_neighbours_A": "1 Zn at 2.47, 1 Zn at 2.54, 1 Zn at 2.63", "distance_beyond_the_edge's_row_A": -0.51, "height_over_the_edge's_row_A": 1.87, "most_displaced_atom_of_the_slab": "Zn, by 0.55 Å", "adatom's_Bader_charge_e": -0.11, "adatom's_Hirshfeld_moment_muB": 0.0, "change_in_the_work_function_eV": -0.25, "adatom's_rough_share_of_the_motion_along_the_path": 0.51, "atoms_around_the_adatom_A": "Ag 0.00 0.00 0.00; Zn -1.00 1.48 -1.72; Zn 0.57 -1.20 -2.16; Zn 1.83 1.05 -1.57; Zn -2.02 -1.10 -1.92; Zn 3.14 -1.17 -1.96; Zn -3.44 1.00 -1.54; Zn 0.53 1.05 -3.91; Zn -0.76 -3.30 -2.47"}, "site at the step's foot": {"energy_over_the_terrace_site_eV": -1.021, "nearest_neighbours_A": "2 Zn at 2.60, 2 Zn at 2.65, 1 Zn at 2.70", "distance_beyond_the_edge's_row_A": 2.32, "height_over_the_edge's_row_A": -0.01, "most_displaced_atom_of_the_slab": "Zn, by 0.24 Å", "adatom's_Bader_charge_e": -0.18, "adatom's_Hirshfeld_moment_muB": 0.0, "change_in_the_work_function_eV": -0.03, "atoms_around_the_adatom_A": "Ag 0.00 0.00 0.00; Zn 1.32 -2.21 -0.41; Zn -1.32 -2.21 -0.41; Zn 1.34 -0.04 -2.28; Zn -1.34 -0.04 -2.28; Zn 0.00 2.13 -1.65; Zn 0.00 -2.22 -2.88; Zn 2.60 2.10 -1.62; Zn -2.60 2.10 -1.62"}, "saddle along the step's foot": {"energy_over_the_terrace_site_eV": -0.756, "nearest_neighbours_A": "1 Zn at 2.53, 1 Zn at 2.54, 2 Zn at 2.75", "distance_beyond_the_edge's_row_A": 2.57, "height_over_the_edge's_row_A": -0.11, "most_displaced_atom_of_the_slab": "Zn, by 0.50 Å", "adatom's_Bader_charge_e": -0.13, "adatom's_Hirshfeld_moment_muB": 0.0, "change_in_the_work_function_eV": -0.04, "adatom's_rough_share_of_the_motion_along_the_path": 0.87, "atoms_around_the_adatom_A": "Ag 0.00 0.00 0.00; Zn 0.00 -0.30 -2.51; Zn 0.00 -2.52 -0.31; Zn -1.31 1.84 -1.58; Zn 1.31 1.84 -1.58; Zn 2.59 -0.32 -2.03; Zn -2.59 -0.32 -2.03; Zn 2.58 -2.45 -0.45; Zn -2.58 -2.45 -0.45; Zn 1.29 -2.49 -2.84; Zn -1.29 -2.49 -2.84; Zn 0.00 3.98 -1.04"}}, "clean_surface": {"work_function_eV": {"r²SCAN+rVV10": 4.3, "PBEsol": 4.27, "RPBE": 3.96}}, "free_atom": {"moment_muB": {"r²SCAN+rVV10": 1.0, "PBEsol": 1.0, "RPBE": 1.0}}, "run_times": ["r²SCAN+rVV10 relaxation of a bulk metal in the DFT code (2 atoms): 10 s on 8 vCPUs (AMD EPYC).", "r²SCAN+rVV10 relaxation of a clean slab (108 atoms): 30 s on one H100.", "search for sites and paths on the learned potential PET-MAD-S v1.6.0 (109 atoms): 413 s on 8 vCPUs (AMD EPYC).", "r²SCAN+rVV10 single points that steer the search in the DFT code, 5 runs (109 atoms): 15 to 20 s each on one H100.", "search for sites and paths on the learned potential PET-MAD-S v1.6.0, corrected to the DFT points so far, 6 runs (109 atoms): 213 to 560 s each on 8 vCPUs (AMD EPYC, Intel Xeon).", "r²SCAN+rVV10 points that settle a minimum, and its search for lower states, in the DFT code, 5 runs (109 atoms): 36 to 47 s each on one H100.", "r²SCAN+rVV10 points that settle a saddle, and its search for lower states, in the DFT code, 6 runs (109 atoms): 38 to 51 s each on one H100.", "r²SCAN+rVV10 single point of a clean slab, with the search for lower states, in the DFT code (108 atoms): 27 s on one H100.", "r²SCAN+rVV10 states of a free atom in the DFT code (1 atoms): 28 s on 8 vCPUs (AMD EPYC).", "r²SCAN+rVV10 single points for the adatom's vibrations in the DFT code, 6 runs (109 atoms): 24 to 40 s each on one H100.", "PBEsol relaxation of a bulk metal in the DFT code (2 atoms): 8 s on 8 vCPUs (AMD EPYC).", "PBEsol relaxation of a clean slab, 2 runs (108 atoms): 9 to 20 s each on one H100.", "PBEsol single point of a clean slab, with the search for lower states, in the DFT code (108 atoms): 20 s on one H100.", "PBEsol states of a free atom in the DFT code (1 atoms): 9 s on 8 vCPUs (AMD EPYC).", "PBEsol points that settle a minimum, and its search for lower states, in the DFT code, 3 runs (109 atoms): 26 to 42 s each on one H100.", "PBEsol points that settle a saddle, and its search for lower states, in the DFT code, 5 runs (109 atoms): 31 to 52 s each on one H100.", "RPBE relaxation of a bulk metal in the DFT code (2 atoms): 8 s on 8 vCPUs (AMD EPYC).", "RPBE relaxation of a clean slab, 2 runs (108 atoms): 11 to 21 s each on one H100.", "RPBE single point of a clean slab, with the search for lower states, in the DFT code (108 atoms): 20 s on one H100.", "RPBE states of a free atom in the DFT code (1 atoms): 10 s on 8 vCPUs (AMD EPYC).", "RPBE points that settle a minimum, and its search for lower states, in the DFT code, 3 runs (109 atoms): 36 to 39 s each on one H100.", "RPBE points that settle a saddle, and its search for lower states, in the DFT code, 5 runs (109 atoms): 39 to 57 s each on one H100."]}